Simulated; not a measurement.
{"formula": "CsK2PuBr6", "space_group": "P2_1/c", "property": "magnetic ground state among collinear orders", "method": {"name": "r²SCAN+U (U = 1 eV on Pu)", "program": "dft", "known_error": "Our tests don't give its error for the magnetic order of a compound of Np or Pu, and it can choose the wrong order, or give one to a crystal that really has none."}, "notes": ["The moments are spins alone, and a site's is that within a sphere whose radius is about 0.4 of its atom's shortest bond.", "The values with spin–orbit coupling rest on a further run, with no atom moved and the spins started along c. All the others leave it out. A small change in an actinide's spin doesn't show that the coupling matters little.", "The moments on plutonium are the spins alone, without the orbital moment, which opposes the spin and is usually as large or larger. The real moments on plutonium, and their order, may be quite different, or they may vanish. With five 5f electrons plutonium's real moment is about 1 μB at most, and with six it is zero, so a larger spin here doesn't mean a larger real moment.", "This is the lowest state found from six collinear starts.", "With spin–orbit coupling a gap in r²SCAN+U is usually too narrow, so it needn't be nearer the real one than the gap without."], "caution": "Some of these results are doubtful; see the notes after them.", "values": {"magnetic_order": "ferromagnetic", "kind_of_order_is_decided_in_this_method": false, "net_moment_μB_per_formula_unit": 5.0, "magnetisation_T": 0.14, "site_moments_μB": {"Pu": 4.8}, "with_spin_orbit": {"sizes_of_spin_moments_μB": {"Pu": 4.64}, "net_spin_moment_μB_per_formula_unit": 4.85}, "without_it_on_the_same_k_points": {"sizes_of_spin_moments_μB": {"Pu": 4.8}, "net_spin_moment_μB_per_formula_unit": 5.0}}, "structure": {"cell": {"a": 7.956, "b": 8.62, "c": 14.049, "beta": 122.59}, "sites": [["Cs", "2a", 0, 0, 0], ["K", "4e", 0.2938, 0.0924, 0.7574], ["Pu", "2d", 0.5, 0, 0.5], ["Br", "4e", 0.1273, 0.0685, 0.2867], ["Br", "4e", 0.2955, 0.6654, 0.0847], ["Br", "4e", 0.4411, 0.2129, 0.0839]], "relaxed_in": "r²SCAN+U (U = 1 eV on Pu)", "starting_structure": "a calculated one from the Alexandria database"}, "ground_state": {"method": "r²SCAN+U", "program": "dft", "energy_above_hull_meV_per_atom": 37}, "notes_on_the_results": {"notes": ["The magnetic order is undecided, since the lowest states are too close to rank with confidence. One of them has opposed spins and no net moment, and the values are for another. The spins lie 8.0 Å or more apart and hardly couple, so they would be paramagnetic at all but the lowest temperatures.", "The electrons with a U may settle in several states, and this is the lowest that a search found in this cell."]}}